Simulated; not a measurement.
{"series": "Adsorption of Hacac on α-Al₂O₃(0001), beyond DFT", "what_changes": "how the surface is ended", "about": "These values are gathered from the members' own records, and the series may have further members that aren't given here. A pair of members is compared in the methods that have both. The methods disagree on it if two put it in opposite orders, each by more than any stated margin, and it's otherwise too close to tell if one is within that margin. Signs are counted likewise. A percentage is null where the mean size is within the margin. Agreement between methods doesn't show that they're right.", "quantities": [{"quantity": "adsorption energy, in eV", "methods_and_checks": ["Plane-wave PAW DFT, with one adsorbate in a periodic slab's cell. A learned potential proposed the poses, r²SCAN+rVV10 relaxed the best, and the other functionals took its lowest structure, which they relaxed again on metals and left as it was elsewhere, so another form may be lower in them. Each value is for the lowest structure found in which the adsorbate stays whole, counted from the clean slab and the free adsorbate, and is negative for binding. A member that reacted in every start, or in effect in its lowest structure, is missing. Reactions weren't searched for and no barrier was calculated, so a member with no remark on a lower product may be only metastable too. Members can also differ in their cell, as each one's coverage shows, and unlike surfaces in their slab's thickness and in how fully they're ended. The methods beyond DFT are single points on r²SCAN+rVV10's structures. The RPA takes the whole slab and PBEsol's orbitals, and rSE adds renormalised single excitations. A CCSD(T)-corrected value is RPA+rSE's on the slab, or failing that r²SCAN+rVV10's, plus CCSD(T)'s difference from it on a capped cluster."], "members": [{"member": "bare α-Al₂O₃(0001)", "note": "0.7 per nm²; O bonded to the surface's Al at 1.92 Å; the search also met a lower product of a reaction, at -3.13 eV in r²SCAN+rVV10; in RPA+rSE its class passed our check against measurements", "RPA+rSE": -2.04, "RPA": -1.75, "r²SCAN+rVV10": -2.11, "rev-vdW-DF2": -1.85, "RPBE-D3": -1.8, "HSE06-D3": -2.15, "ωB97M-V": -2.17}, {"member": "fluorinated α-Al₂O₃(0001), with 15.3 bridging F per nm²", "note": "0.7 per nm²; no bond to the surface; in r²SCAN+rVV10 its class is unchecked against measurements; in RPA+rSE its class is unchecked against measurements", "RPA+rSE": -0.39, "RPA": -0.31, "r²SCAN+rVV10": -0.48, "rev-vdW-DF2": -0.39, "RPBE-D3": -0.43, "HSE06-D3": -0.52, "ωB97M-V": -0.51}, {"member": "hydroxylated α-Al₂O₃(0001), with 15.3 bridging OH per nm²", "note": "0.7 per nm²; hydrogen-bonded; in r²SCAN+rVV10 its class is unchecked against measurements; in RPA+rSE its class is unchecked against measurements", "RPA+rSE": -0.77, "RPA": -0.57, "r²SCAN+rVV10": -0.84, "rev-vdW-DF2": -0.74, "RPBE-D3": -0.82, "HSE06-D3": -0.87, "ωB97M-V": -0.88}], "agreement": {"margin": 0.05, "all methods": {"on_each_member's_sign": {"agree": 3, "disagree": 0}, "on_each_pair's_order": {"agree": 3, "disagree": 0}}, "RPA against RPA+rSE": {"on_each_member's_sign": {"agree": 3, "disagree": 0}, "on_each_pair's_order": {"agree": 3, "disagree": 0}, "mean_difference": 0.19, "mean_absolute_difference_as_percent_of_the_mean_size": 17.8, "mean_absolute_difference_in_changes_between_members_as_percent_of_their_mean_size": 12.7}, "r²SCAN+rVV10 against RPA+rSE": {"on_each_member's_sign": {"agree": 3, "disagree": 0}, "on_each_pair's_order": {"agree": 3, "disagree": 0}, "mean_difference": -0.0767, "mean_absolute_difference_as_percent_of_the_mean_size": 7.2, "mean_absolute_difference_in_changes_between_members_as_percent_of_their_mean_size": 1.2}, "rev-vdW-DF2 against RPA+rSE": {"on_each_member's_sign": {"agree": 3, "disagree": 0}, "on_each_pair's_order": {"agree": 3, "disagree": 0}, "mean_difference": 0.0733, "mean_absolute_difference_as_percent_of_the_mean_size": 6.9, "mean_absolute_difference_in_changes_between_members_as_percent_of_their_mean_size": 11.5}, "RPBE-D3 against RPA+rSE": {"on_each_member's_sign": {"agree": 3, "disagree": 0}, "on_each_pair's_order": {"agree": 3, "disagree": 0}, "mean_difference": 0.05, "mean_absolute_difference_as_percent_of_the_mean_size": 10.3, "mean_absolute_difference_in_changes_between_members_as_percent_of_their_mean_size": 17.6}, "HSE06-D3 against RPA+rSE": {"on_each_member's_sign": {"agree": 3, "disagree": 0}, "on_each_pair's_order": {"agree": 3, "disagree": 0}, "mean_difference": -0.113, "mean_absolute_difference_as_percent_of_the_mean_size": 10.6, "mean_absolute_difference_in_changes_between_members_as_percent_of_their_mean_size": 1.8}, "ωB97M-V against RPA+rSE": {"on_each_member's_sign": {"agree": 3, "disagree": 0}, "on_each_pair's_order": {"agree": 3, "disagree": 0}, "mean_difference": -0.12, "mean_absolute_difference_as_percent_of_the_mean_size": 11.2, "mean_absolute_difference_in_changes_between_members_as_percent_of_their_mean_size": 1.2}}}]}